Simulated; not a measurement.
{"formula": "Co5SbO8", "space_group": "C2/c", "property": "a calculation that gave no result", "of": {"calculation": "the phonons' Boltzmann equation", "settings": {"functional": "r2SCAN+U", "temperature": 300, "grain": 100}}, "method": {"name": "the phonons' Boltzmann equation, for the crystal as relaxed in r²SCAN+U (U = 2.3 eV on Co)", "program": "dft"}, "notes": ["The remaining notes are on the crystal's structure and ground state.", "In our tests on oxides, the gap in r²SCAN with a U missed measured ones by 0.5 eV on average, and was about as often too wide as too narrow.", "r²SCAN+U can choose the wrong magnetic order, or give one to a crystal that really has none."], "caution": "Some of these results are doubtful; see the notes after them.", "structure": {"cell": {"a": 10.343, "b": 5.952, "c": 10.682, "beta": 108.98}, "sites": [["Co", "4a", 0, 0, 0], ["Co", "4b", 0, 0.5, 0], ["Co", "4c", 0.25, 0.25, 0], ["Co", "8f", 0.1812, 0.2502, 0.298], ["Sb", "4e", 0, 0.7499, 0.25], ["O", "8f", 0.1124, 0.2344, 0.1038], ["O", "8f", 0.1146, 0.0181, 0.8719], ["O", "8f", 0.1138, 0.2446, 0.6302], ["O", "8f", 0.1163, 0.4786, 0.8694]], "relaxed_in": "r²SCAN+U (U = 2.3 eV on Co)", "starting_structure": "a calculated one from the Materials Project"}, "ground_state": {"method": "r²SCAN+U", "program": "dft", "energy_above_hull_meV_per_atom": 16, "magnetic_order": "ferrimagnetic", "kind_of_order_is_decided_in_this_method": false}, "notes_on_the_results": {"notes": ["Those differ slightly, which adds to the error of any difference between the runs, and can by itself fail a check.", "The conductivity isn't settled, since in 4 of the 35 pairs of displaced supercells the electrons settled with other magnetic moments than the crystal's at rest."]}, "run_times": {"this_calculation": ["Drawing of randomly displaced supercells: 3 s on 4 vCPUs (Intel Xeon).", "r²SCAN+U single point, 69 runs (spin-polarised): from 72 s (84 atoms, 6 k-points) to 24 min (140 atoms, 6 k-points) on 16 vCPUs, summing to 6.3 h.", "r²SCAN+U single point, with its SCF unconverged, 3 runs (spin-polarised): from 9.4 min (84 atoms, 2×2×2 k-mesh) to 33 min (112 atoms, 6 k-points) on 16 vCPUs (Intel Xeon), summing to 64 min.", "r²SCAN+U single point, 3 runs (spin-polarised): from 49 min to 59 min (both of those: 112 atoms, 6 k-points) on 32 vCPUs (Intel Xeon), summing to 2.7 h.", "r²SCAN+U single point, 2 runs (84 atoms, 9 k-points, spin-polarised): 13 to 19 min each on 16 vCPUs (Intel Xeon).", "Together these used 214 vCPU-hours."]}}